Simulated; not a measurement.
{"film": "Ru", "face": "Ru(10-11)", "precursor": "Ru(acac)2(CO)2", "co_reactants": ["N2H4"], "abbreviations": {"Hacac": "acetylacetone (enol), C5H8O2", "acac": "acetylacetonate, C5H7O2"}, "about": "A calculated cycle of thermal atomic layer deposition (ALD), in growth on one face of the film itself, so it says nothing of nucleation on another material. Its values are calculated, and use a measurement only where they say so. The precursor and the process may never have been tried, and volatility wasn't calculated. * marks an adsorbed species, (g) a gas and (s) a solid. Formulas show which atoms are joined, and no multiple bonds.", "caveat": "In rev-vdW-DF2's tests of this slab with Cl, CO and an adatom, a finer k-mesh than the energies' moved an energy of adsorption by up to 0.02 eV (1.0%), a wider cell (where the site was the same) by 0.008 eV (0.4%), and more held layers by 0.09 eV (4.8%), where the percentages are of those energies' mean size.", "series": ["Thermal ALD on Ru(10-11) with N2H4, in which the metal's precursor changes", "Thermal ALD on Ru(10-11) from Ru(acac)2(CO)2, in which the co-reactant changes", "Thermal ALD from Ru(acac)2(CO)2 and N2H4, in which the film or its face changes"], "conditions": "Ru(acac)2(CO)2 at 10 Pa for 2 s, then N2H4 at 100 Pa for 10 s, each followed by 5 s in vacuum.", "method": {"slab": "The slab was cut from the crystal at rev-vdW-DF2's lattice (a = 2.711, c = 4.276 Å), and is 6.5 Å thick, with its lowest 50% of atoms held. In rev-vdW-DF2 its surface energy is 10% above that of the lowest face that was tried, (0001).", "dft": "Plane-wave PAW DFT in our DFT code. Each adsorbed fragment and each step was calculated alone on a slab about 11 to 14 Å wide. Learned potentials proposed poses and paths, and rev-vdW-DF2 gave the structures and the adsorbates' harmonic vibrations. r²SCAN+rVV10, optB88-vdW and RPBE are single points on those. optB88-vdW is close kin to rev-vdW-DF2, so their agreement shows little. RPBE has no dispersion, and can leave a molecule unbound on those structures, which acts as a false barrier to its landing, so its kinetics means little for bulky precursors.", "network": "The steps were listed by rule: the loss of each ligand, the scissions of small fragments, chosen transfers of H and of ligands, and the ways to volatile products. A step outside that list may be faster. A metal complex or silane that any of our cycles doses is taken only in the pose in which it lands, even where a step makes it on the face. Some have a form that is lower by 0.2 to about 2 eV, so such a step can be far too slow. A larger ligand breaks down only by the one or two routes that a rough search with the learned potential PET-MAD found easiest, and takes H in one order. That choice matters: for one Ru precursor, adding other cycles' carbon fragments cut the growth 7 to 600 times, and the precursor's own deposition thousands of times.", "rates": "Harmonic transition-state theory, on the adsorbates' own modes less a saddle's lowest, with those under 50 cm⁻¹ raised to that, and ideal gases with their full entropy. There's no tunnelling, and equivalent paths count once. Diffusion and a molecule's landing in its adsorbed state are assumed to have no barrier. An atom joins or leaves a solid, with no barrier, as a bare adatom. On a flat face a lone one usually lies well above the solid, so the last ligand may leave more easily at a real step or island. A metal atom can also do so with one of the face's O, as at a kink, and in a further run with one halogen. Either can give etching, which may or may not be real. Where DFT's layers of a compound film's own elements, or of Al or Zn, gather into islands, atoms also pass straight between those and the solids, which can speed etching as well as growth, though a step's values are a lone adatom's. Other atoms first have to leave theirs.", "simulation": "Our own mean-field rate equations, with 15 sites a nm² and nothing fitted to measurements, ran from the clean face for up to 100 cycles. Residues can go on building up for thousands, so even a growth that isn't marked as still changing may later fall, or stop. By-products never return, one with a metal, Si or B but no C or H leaves no faster than its vapour pressure in that functional allows (where it isn't also a reactant, and the calculated solids and 100 Pa of O2 can make it up; RPBE's is often many powers of ten above the others', and can give false etching), and the face keeps its structure. In a cycle, residues stay on top and block the face, and a solid that their chemical potentials favour is only noted. The precursor was also run by itself, on the steps that all its cycles on this face share, and once more with its metal's carbides, nitrides, oxides and phosphides free to grow and one atomic layer of the film within reach. Any carbon of its own can also become graphite, with no barrier, in a third such run, and in no other. In those three its own O, and its N except on a nitride, are crowded as its other fragments are. No other solid has a surface of its own, so the model can miss the growth of an oxide that ends a real window. The cycles ended sooner only where they repeated exactly, or were very slow to integrate. Any others are marked as still changing if their deposit varied by over 5% plus 0.005 atoms a nm² in the last 30, unless they swing. A swing's mean can depend on the time steps. Bare foreign adatoms that are under 1e-20 a site name no solid, unless the face also holds islands of them, or bare carbon chains.", "crowding": "A fragment's binding weakens as in DFT's layers of it, or of one with the same two or more atoms other than H, and steeply beyond the densest, which a small cell can make too sharp for a large ligand. Any other, and NH3, is raised by the layer's spreading pressure times its van der Waals footprint, and if it's volatile by at most its binding. Any attraction in DFT's layers is left out, unless single atoms gather into islands. A gas with a calculated vapour pressure counts as volatile above 1e-4 Pa, a sharp switch that can itself start or stop the growth. Only this cycle's own layers lend their curves, so another cycle on this face may crowd the same fragment differently. A molecule that may lie on top of the layer takes almost no room, so one that evaporates slowly can pile up past a layer. A metal complex's saddle is raised as its reactants are, and any other by the mean of its two sides. There are no hydrogen bonds between unlike species, so NH3 and H2O are hindered too much. In 5678 of our rev-vdW-DF2 calculations of a fragment or a saddle in a layer of another, made after this rule was chosen, the mean rise was 0.52 eV, and 0.80 eV by this rule, whose mean error was 0.50 eV (77% of the rises' mean size). 40% of those layers were of O, CO, Cl or F, and 75% on pure metals. A full layer can jam, since a step's products need their whole size in it, which can give a false lack of growth. Growth can be very sensitive to those sizes: making one residue 7% smaller cut one cycle's a hundredfold, and giving fragments that differ only in H their own sizes, in place of one, moved some onsets by over 200 K, in several functionals alike. The model also assumes that H crowds only H, that bare metal atoms crowd only each other, that a co-reactant's own O, N, halogen, Si, B, Al or Zn species crowd only each other (but for O beside a halide or oxide precursor), and that all the rest crowd each other. In DFT's layers those groups do crowd each other. The assumption stands in for a real layer's defects and for reactions on top of it, so the groups' amounts can add up to more than a real face holds. One further run has a single group. Where a layer was calculated in two cells, and its lone fragment binds more strongly in the wider one than in the narrower, that gain is left out, as is any smaller repulsion."}, "checks_against_measurements": ["This model missed our pass mark against published processes (70% of each outcome right, and temperatures within 50 K, better than guessing their median and 75% in order). So did an earlier version, whose cases guided its changes. It ran at its own doses, on flat faces, and is fitted to no case, but wasn't built blind to any. Growth counted, self-limited or not, at any temperature that the paper tried, unless one foreign solid stayed favoured. The figures are rev-vdW-DF2's. Its new cases are too few for a pass. Of 6 processes that grew the metal, it grew it in 3, but all of those are just old cases with one more dose. In 6 that grew an oxide or a nitride, it grew no metal, but nothing else either. For 7 precursors, its temperatures of decomposition were a mean 219 K from the published ones (42% of the absolute temperature; +162 K with its sign), or 120 K (23%; +40 K) if their carbon can become graphite, against 85 K for guessing their median. Many of the published ones are only upper bounds, and one is disputed. On the old cases, which are no test of the changes, it grew the metal in 19 of the 24 that did (RPBE in 4, and rev-vdW-DF2 in 2 if every adsorbate crowds every other), and wrongly in 3 of the 11 that didn't. It was off by 78 K (16%; +58 K) in 18 lowest reported temperatures of growth, against 47 K for guessing, and by 267 K (50%; +255 K) in 8 of decomposition, or 126 K (24%; +37 K) with graphite, against 86 K. Temperatures outside 50 to 650 °C count as those ends, and without graphite 9 of the 15 precursors didn't decompose below 650 °C. Most of the processes that grew the metal burn the ligands of Ru, Rh or Ir, and none confirms the model's growth from a chloride, or of a silicide or an aluminide.", "The model also missed our pass mark on published processes for Co, Cu, Ni, Pt, W and four nitrides, with no silicide or aluminide among them. They were listed beforehand, but the model was then changed after runs on closely related cycles, and a few weren't calculated. In rev-vdW-DF2 it grew the metal in 13 of 15 that did (7 if every adsorbate crowds every other, and 4 in RPBE), though two of those were only a Cu precursor's own decomposition. The count stayed at 13 until more of nitrogen's steps were added, which made it 14, but that came after these results had been seen, so the gain is no test. It grew the metal in just 2 of 12 more that had been set aside as poorer tests. It grew a conducting nitride in 2 of 10 that did, and only from 450 °C. Of 28 that gave an oxide, another nitride or nothing, it wrongly grew the conductor in 11 (4 with that crowding), and nothing in 14. With O₂ or O₃ as the only co-reactant, all 12 processes of Co, Cu, Ni and W really gave oxides, but it gave the metal in 7. It was off by a mean 122 K (23% of the absolute temperature; +89 K with its sign) in 11 lowest reported temperatures of growth, most of all on the nitrides, against 79 K for guessing their median. In 11 temperatures of decomposition, many only bounds and none on Cu or Ni, it was off by 264 K (51%; +264 K), or 135 K (26%; +84 K) with graphite, against 66 K. Those figures count as 650 °C the 2 that didn't grow below that, and the 7 that didn't decompose (1 with graphite).", "Against the tabulated enthalpies of 26 whole reactions of 12 precursors (halides, carbonyls and RuO₄), for each molecule of precursor, the mean absolute error was 1.57 eV (47% of the mean size) in rev-vdW-DF2, 1.59 (47%) in r²SCAN+rVV10, 1.94 (57%) in optB88-vdW and 1.76 (52%) in RPBE. Every one was too far uphill in every method, so the methods' spread doesn't show this error. VASP repeated three of them in all but RPBE, and was a further 0.05 to 0.36 eV uphill (2% to 13% of the error). In rev-vdW-DF2, 93 differences between them of over 0.3 eV (5.1 on average) were 15% off, and 95% had the right sign. So rev-vdW-DF2 missed our pass mark (0.5 eV and 15%). For 3 that burn two precursors' ligands, the mean absolute error was 5.53 eV (8.9% of the mean size) in rev-vdW-DF2, 4.46 (7.1%) in r²SCAN+rVV10, 5.67 (9.1%) in optB88-vdW and 4.88 (7.8%) in RPBE. So rev-vdW-DF2 missed our pass mark (the same).", "Against 15 barriers of small molecules on Ru, Rh, Ir and NiAl, derived from measurements (three are those of functionals that match molecular beams, one of them RPBE), the mean absolute error was 0.41 eV (46% of the mean size) in rev-vdW-DF2, 0.50 (55%) in r²SCAN+rVV10, 0.35 (39%) in optB88-vdW and 0.16 (18%) in RPBE. On average rev-vdW-DF2 put the 7 from the gas 0.56 eV (77%) too low, the 5 splittings on the surface 0.29 eV (31%) too low and the 3 recombinations 0.28 eV (22%) too high. In rev-vdW-DF2, 29 differences between them of over 0.2 eV (0.87 on average) were 58% off, and 86% had the right sign. So rev-vdW-DF2 missed our pass mark (0.2 eV and 25%, with differences under 50% off and 85% right in sign). RPBE met it. Trends between faces are barely tested. No measured case had a halogen, a precursor or a large ligand, or was on Mo or a silicide.", "Against 9 binding energies of H, O and small molecules on Ru, Rh and Ir, derived from measurements, the mean absolute error was 0.33 eV (29% of the mean size) in rev-vdW-DF2, 0.49 (43%) in r²SCAN+rVV10, 0.33 (29%) in optB88-vdW and 0.29 (25%) in RPBE. In rev-vdW-DF2, all of them were too strong. RPBE's error is mostly that of NH₃ and two alkanes, which it binds too weakly or not at all. In rev-vdW-DF2, 7 differences between them of over 0.2 eV (0.61 on average) were 25% off, and 100% had the right sign. So rev-vdW-DF2 missed our pass mark (0.2 eV and 25%, with differences under 50% off and 85% right in sign). Trends between faces are barely tested. No measured case had a halogen, a precursor or a large ligand, or was on Mo or a compound."], "this_network": {"fragments": 81, "steps": {"with a saddle": 117, "with no saddle on their lowest proposed path": 3, "with an estimated top": 4}, "layers": 17}, "how_steps_are_given": "Each functional's list is the reaction energy and the barrier (electronic, in eV), and log10 of the rate constant per second at 200, 300 and 400 °C. All are for the bare face, and count from reactants that lie apart, so crowding changes them. A rate is the constant times each reactant's coverage, and a landing's is for one site at its dose's pressure. The bonds and the prefactor are rev-vdW-DF2's, and the prefactor goes with the electronic barrier at 300 °C. The lists of fastest steps rank only scissions, chosen transfers and desorption, and not additions or most other reverse steps, which may be faster.", "cycle": {"simulation": "rev-vdW-DF2's at 375 °C", "outcome": "self-limited growth", "its last cycle's balance for each Ru atom, to two figures, without traces but with side reactions, which an endless supply of gas can make huge": "Ru(acac)2(CO)2(g) + 10000 N2H4(g) → Ru(s) + 6 HCN(g) + 6 CO(g) + 20000 H2(g) + 10000 N2(g)", "route": "One closed route along that cycle's net flows, for one unit of Ru. Others run beside it, so its net reaction needn't be the balance.", "net": {"reaction": "Ru(acac)2(CO)2(g) + 3 N2H4(g) → Ru(s) + 6 HCN(g) + 6 CO(g) + 10 H2(g)", "electronic energy, and free energy at 200, 300 and 400 °C with each gas at 1 bar, in eV": {"rev-vdW-DF2": [15.67, 0.49, -2.05, -4.61], "r²SCAN+rVV10": [17.59, 2.41, -0.14, -2.7], "optB88-vdW": [14.94, -0.24, -2.79, -5.35], "RPBE": [13.02, -2.17, -4.71, -7.27]}, "agreement": "The functionals agree on the sign at 300 °C, where they differ by up to 4.57 eV, or 189% of its mean size.", "by_other_methods": {"about": "Enthalpy at 298 K, partly from measurement. The gases and the solid's free atoms are in each method, in Gaussians, with rev-vdW-DF2's vibrations. The atoms condense by their elements' measured enthalpies of sublimation (CRC Handbook, 2000), and a compound forms from its elements in rev-vdW-DF2. It has no spin–orbit coupling, whose lowering of a heavy atom would put deposition further downhill. No rate or simulation uses it. Against the tabulated enthalpies of 12 reductions of gaseous halides and oxides by H₂, the mean absolute error was 0.46 eV (20% of the mean size) in ωB97M-V, 0.55 (23%) in ωB97M(2) and 0.35 (15%) in CCSD(T). So ωB97M-V missed our pass mark (0.5 eV and 15%). On the 26 reactions by which the slabs' methods were checked, the mean absolute error was 0.72 eV (21% of the mean size) in ωB97M-V, 0.85 (25%) in ωB97M(2) and 0.32 (9.4%) in CCSD(T). On the 3 that burn ligands, the mean absolute error was 1.68 eV (2.7% of the mean size) in ωB97M-V, 1.68 (2.7%) in ωB97M(2) and 0.32 (2.1%) in CCSD(T) (on the 1 that gave a value). No scored case had Rh or Ir.", "enthalpy_at_25_°C_eV": {"CCSD(T)": 9.43, "ωB97M-V": 10.48, "ωB97M(2)": 10.38}}}, "doses": [{"dose": "Ru(acac)2(CO)2", "sum": "Ru(acac)2(CO)2(g) → Ru(s) + 2 CHCC* + 6 CO(g) + 6 H2(g)", "steps": [{"step": "Ru(acac)2(CO)2(g) → Ru(acac)2(CO)2*", "rev-vdW-DF2": [-4.57, 0.0, 3.6, 3.6, 3.6], "r²SCAN+rVV10": [-5.49, 0.0, 3.6, 3.6, 3.6], "optB88-vdW": [-4.29, 0.0, 3.6, 3.6, 3.6], "RPBE": [-0.22, 0.0, -1.7, -2.4, -2.8]}, {"step": "Ru(acac)2(CO)2* → Ru(CH3C(O)CHC(CH2)O)(acac)(CO)2* + H*", "rev-vdW-DF2": [-0.89, 0.1, 12.3, 12.3, 12.4], "r²SCAN+rVV10": [-0.92, 0.11, 12.1, 12.2, 12.3], "optB88-vdW": [-0.88, 0.13, 11.9, 12.0, 12.1], "RPBE": [-1.42, 0.16, 11.6, 11.8, 11.9], "bonds_at_the_saddle": "C–H 1.45 Å", "log10_prefactor": 13.2}, {"step": "Ru(CH3C(O)CHC(CH2)O)(acac)(CO)2* → Ru(acac)(CO)2* + CH3C(O)CHC(CH2)O*", "rev-vdW-DF2": [-0.96, 0.51, 6.6, 7.5, 8.1], "r²SCAN+rVV10": [-0.94, 0.49, 6.8, 7.6, 8.2], "optB88-vdW": [-0.89, 0.54, 6.2, 7.1, 7.8], "RPBE": [-0.71, 1.13, 0.0, 2.0, 3.4], "bonds_at_the_saddle": "Ru–O 2.64 Å", "log10_prefactor": 11.9}, {"step": "Ru(acac)(CO)2* → Ru(acac)(CO)* + CO*", "note": "Its top isn't a converged saddle, but is held where a learned potential's was.", "rev-vdW-DF2": [-0.48, 0.05, 12.3, 12.4, 12.5], "r²SCAN+rVV10": [-0.54, 0.05, 12.3, 12.4, 12.4], "optB88-vdW": [-0.27, 0.06, 12.1, 12.3, 12.3], "RPBE": [-0.16, 0.03, 12.5, 12.6, 12.6], "log10_prefactor": 12.8}, {"step": "Ru(acac)(CO)* → Ru(acac)* + CO*", "rev-vdW-DF2": [0.08, 0.5, 7.9, 8.8, 9.5], "r²SCAN+rVV10": [0.18, 0.57, 7.1, 8.2, 8.9], "optB88-vdW": [0.0, 0.46, 8.3, 9.1, 9.7], "RPBE": [-0.01, 0.43, 8.6, 9.4, 10.0], "bonds_at_the_saddle": "Ru–O 2.93 Å", "log10_prefactor": 13.2}, {"step": "Ru(acac)* → Ru(CH3C(O)CHC(CH2)O)* + H*", "rev-vdW-DF2": [-0.56, 0.2, 11.9, 12.1, 12.2], "r²SCAN+rVV10": [-0.67, 0.14, 12.6, 12.7, 12.7], "optB88-vdW": [-0.4, 0.34, 10.5, 10.9, 11.2], "RPBE": [-0.41, 0.31, 10.8, 11.1, 11.4], "bonds_at_the_saddle": "C–H 1.49 Å", "log10_prefactor": 13.9}, {"step": "Ru(CH3C(O)CHC(CH2)O)* → Ru* + CH3C(O)CHC(CH2)O*", "rev-vdW-DF2": [-0.29, 0.74, 5.7, 7.0, 7.9], "r²SCAN+rVV10": [-0.27, 0.74, 5.7, 7.0, 7.9], "optB88-vdW": [-0.32, 0.74, 5.8, 7.1, 8.0], "RPBE": [-0.18, 0.8, 5.1, 6.5, 7.5], "bonds_at_the_saddle": "Ru–O 2.81 Å", "log10_prefactor": 13.5}, {"step": "CH3C(O)CHC(CH2)O* → CH2C(O)CHC(CH2)O* + H*", "times": "2", "rev-vdW-DF2": [-0.51, 0.26, 11.1, 11.4, 11.6], "r²SCAN+rVV10": [-0.65, 0.2, 11.8, 12.0, 12.1], "optB88-vdW": [-0.42, 0.36, 10.1, 10.6, 10.9], "RPBE": [-0.29, 0.44, 9.2, 9.8, 10.3], "bonds_at_the_saddle": "C–H 1.43 Å", "log10_prefactor": 13.7}, {"step": "CH2C(O)CHC(CH2)O* → CH2C(O)CHC(CH)O* + H*", "times": "2", "rev-vdW-DF2": [0.13, 0.85, 5.8, 7.1, 8.1], "r²SCAN+rVV10": [0.07, 0.87, 5.7, 7.0, 8.0], "optB88-vdW": [0.28, 0.98, 4.5, 6.0, 7.1], "RPBE": [0.34, 1.03, 3.9, 5.5, 6.7], "bonds_at_the_saddle": "C–H 1.60 Å", "log10_prefactor": 14.6}, {"step": "CH2C(O)CHC(CH)O* → CH2C(O)CHC(C)O* + H*", "times": "2", "rev-vdW-DF2": [-0.41, 0.46, 9.4, 10.2, 10.7], "r²SCAN+rVV10": [-0.53, 0.46, 9.4, 10.1, 10.6], "optB88-vdW": [-0.31, 0.49, 9.1, 9.9, 10.4], "RPBE": [-0.37, 0.21, 12.1, 12.3, 12.5], "bonds_at_the_saddle": "C–H 1.53 Å", "log10_prefactor": 14.2}, {"step": "CH2C(O)CHC(C)O* → CH2C(CH)O* + CCO*", "times": "2", "rev-vdW-DF2": [0.07, 1.1, 3.1, 5.1, 6.5], "r²SCAN+rVV10": [0.18, 1.29, 1.1, 3.4, 5.1], "optB88-vdW": [-0.02, 1.06, 3.5, 5.4, 6.8], "RPBE": [-0.39, 0.83, 6.0, 7.5, 8.6], "bonds_at_the_saddle": "C–C 2.11 Å", "log10_prefactor": 14.8}, {"step": "CH2C(CH)O* → CH2C(C)O* + H*", "times": "2", "rev-vdW-DF2": [-0.49, 0.4, 10.2, 10.8, 11.2], "r²SCAN+rVV10": [-0.64, 0.34, 10.8, 11.3, 11.6], "optB88-vdW": [-0.34, 0.51, 9.0, 9.8, 10.3], "RPBE": [-0.38, 0.38, 10.4, 11.0, 11.4], "bonds_at_the_saddle": "C–H 1.48 Å", "log10_prefactor": 14.3}, {"step": "CH2C(C)O* → CCO* + CH2*", "times": "2", "rev-vdW-DF2": [-0.26, 0.67, 7.8, 9.0, 9.8], "r²SCAN+rVV10": [-0.2, 0.8, 6.5, 7.8, 8.8], "optB88-vdW": [-0.26, 0.69, 7.6, 8.8, 9.6], "RPBE": [-0.56, 0.44, 10.3, 11.0, 11.5], "bonds_at_the_saddle": "C–C 1.96 Å", "log10_prefactor": 14.9}, {"step": "CCO* → CO* + C*", "times": "4", "rev-vdW-DF2": [-0.98, 0.49, 8.1, 8.9, 9.5], "r²SCAN+rVV10": [-1.14, 0.44, 8.6, 9.3, 9.8], "optB88-vdW": [-0.84, 0.61, 6.8, 7.8, 8.6], "RPBE": [-0.78, 0.59, 7.0, 8.0, 8.7], "bonds_at_the_saddle": "C–C 1.67 Å", "log10_prefactor": 13.2}, {"step": "CO* → CO(g)", "times": "6", "rev-vdW-DF2": [2.19, 2.19, -6.9, -2.9, -0.2], "r²SCAN+rVV10": [2.37, 2.37, -8.8, -4.5, -1.5], "optB88-vdW": [2.07, 2.07, -5.6, -1.8, 0.7], "RPBE": [1.63, 1.63, -0.9, 2.0, 4.0], "log10_prefactor": 16.3}, {"step": "CH2* → CH* + H*", "times": "2", "rev-vdW-DF2": [-0.92, 0.11, 12.5, 12.6, 12.7], "r²SCAN+rVV10": [-1.02, 0.1, 12.6, 12.7, 12.8], "optB88-vdW": [-0.86, 0.16, 12.0, 12.2, 12.3], "RPBE": [-0.84, 0.17, 11.9, 12.1, 12.2], "bonds_at_the_saddle": "C–H 1.45 Å", "log10_prefactor": 13.6}, {"step": "CH* + C* → CHC*", "times": "2", "rev-vdW-DF2": [1.05, 1.58, -3.8, -0.8, 1.3], "r²SCAN+rVV10": [1.2, 1.72, -5.2, -2.0, 0.2], "optB88-vdW": [0.97, 1.55, -3.5, -0.6, 1.4], "RPBE": [0.96, 1.52, -3.1, -0.3, 1.7], "bonds_at_the_saddle": "C–C 1.92 Å", "log10_prefactor": 13.1}, {"step": "CHC* + C* → CHCC*", "times": "2", "rev-vdW-DF2": [0.85, 1.76, -5.8, -2.5, -0.2], "r²SCAN+rVV10": [0.99, 1.86, -6.8, -3.3, -0.9], "optB88-vdW": [0.73, 1.76, -5.8, -2.5, -0.2], "RPBE": [0.79, 1.75, -5.6, -2.3, -0.1], "bonds_at_the_saddle": "C–C 1.82 Å", "log10_prefactor": 13.0}, {"step": "2 H* → H2*, with no saddle by assumption", "times": "6", "note": "Many starts of H2* fell apart as they relaxed on the learned potential PET-MAD, so the simulation lets it split and rejoin with no saddle, beside any path that has one. DFT didn't test that.", "reaction_energy_eV": {"rev-vdW-DF2": 0.81, "r²SCAN+rVV10": 0.92, "optB88-vdW": 0.74, "RPBE": 0.74}}, {"step": "H2* → H2(g)", "times": "6", "rev-vdW-DF2": [0.53, 0.53, 9.0, 9.9, 10.5], "r²SCAN+rVV10": [0.68, 0.68, 7.4, 8.6, 9.4], "optB88-vdW": [0.47, 0.47, 9.6, 10.4, 10.9], "RPBE": [0.32, 0.32, 11.3, 11.8, 12.1], "log10_prefactor": 14.6}, {"step": "Ru* → Ru(s)", "reaction_energy_eV": {"rev-vdW-DF2": -0.82, "r²SCAN+rVV10": -0.86, "optB88-vdW": -0.75, "RPBE": -0.7}}]}, {"dose": "N2H4", "sum": "3 N2H4(g) + 2 CHCC* → 6 HCN(g) + 4 H2(g)", "steps": [{"step": "N2H4(g) → N2H4*", "times": "3", "rev-vdW-DF2": [-1.83, 0.0, 5.2, 5.1, 5.1], "r²SCAN+rVV10": [-2.01, 0.0, 5.2, 5.1, 5.1], "optB88-vdW": [-1.8, 0.0, 5.2, 5.1, 5.1], "RPBE": [-0.96, 0.0, 5.2, 5.1, 5.1]}, {"step": "CHCC* → CHC* + C*", "times": "2", "rev-vdW-DF2": [-0.85, 0.91, 3.7, 5.3, 6.5], "r²SCAN+rVV10": [-0.99, 0.87, 4.2, 5.7, 6.8], "optB88-vdW": [-0.73, 1.04, 2.4, 4.3, 5.6], "RPBE": [-0.79, 0.96, 3.2, 4.9, 6.1], "bonds_at_the_saddle": "C–C 1.82 Å", "log10_prefactor": 13.4}, {"step": "N2H4* → 2 NH2*", "times": "3", "rev-vdW-DF2": [-2.09, 0.37, 10.0, 10.5, 10.9], "r²SCAN+rVV10": [-2.21, 0.44, 9.2, 9.9, 10.4], "optB88-vdW": [-2.13, 0.34, 10.2, 10.8, 11.1], "RPBE": [-2.0, 0.43, 9.3, 10.0, 10.5], "bonds_at_the_saddle": "N–N 1.82 Å", "log10_prefactor": 13.8}, {"step": "CHC* → CH* + C*", "times": "2", "rev-vdW-DF2": [-1.05, 0.52, 7.7, 8.6, 9.2], "r²SCAN+rVV10": [-1.2, 0.52, 7.7, 8.6, 9.2], "optB88-vdW": [-0.97, 0.58, 7.0, 8.1, 8.8], "RPBE": [-0.96, 0.55, 7.3, 8.3, 9.0], "bonds_at_the_saddle": "C–C 1.92 Å", "log10_prefactor": 13.2}, {"step": "NH2* → NH* + H*", "times": "6", "rev-vdW-DF2": [-0.64, 0.71, 7.3, 8.4, 9.1], "r²SCAN+rVV10": [-0.74, 0.71, 7.3, 8.3, 9.1], "optB88-vdW": [-0.54, 0.81, 6.3, 7.5, 8.4], "RPBE": [-0.46, 0.83, 6.0, 7.3, 8.2], "bonds_at_the_saddle": "N–H 1.40 Å", "log10_prefactor": 14.6}, {"step": "CH* → C* + H*", "times": "2", "rev-vdW-DF2": [-0.12, 0.9, 5.1, 6.6, 7.6], "r²SCAN+rVV10": [-0.23, 0.88, 5.3, 6.8, 7.8], "optB88-vdW": [-0.03, 1.01, 4.0, 5.7, 6.8], "RPBE": [-0.03, 0.97, 4.4, 6.0, 7.1], "bonds_at_the_saddle": "C–H 1.47 Å", "log10_prefactor": 14.5}, {"step": "NH* → H* + N*", "times": "6", "rev-vdW-DF2": [-0.03, 1.23, 1.7, 3.8, 5.2], "r²SCAN+rVV10": [-0.09, 1.28, 1.2, 3.3, 4.8], "optB88-vdW": [0.03, 1.25, 1.4, 3.5, 5.0], "RPBE": [-0.01, 1.16, 2.4, 4.4, 5.7], "bonds_at_the_saddle": "N–H 1.52 Å", "log10_prefactor": 14.5}, {"step": "C* + N* → CN*", "times": "6", "rev-vdW-DF2": [0.94, 2.12, -9.3, -5.4, -2.7], "r²SCAN+rVV10": [1.04, 2.25, -10.7, -6.6, -3.6], "optB88-vdW": [0.81, 2.11, -9.2, -5.3, -2.6], "RPBE": [0.79, 2.06, -8.7, -4.9, -2.2], "bonds_at_the_saddle": "C–N 1.76 Å", "log10_prefactor": 13.2}, {"step": "CN* + H* → HCN*", "times": "6", "rev-vdW-DF2": [0.34, 0.84, 4.1, 5.6, 6.8], "r²SCAN+rVV10": [0.49, 0.92, 3.2, 5.0, 6.2], "optB88-vdW": [0.28, 0.84, 4.1, 5.7, 6.8], "RPBE": [0.34, 0.85, 4.0, 5.6, 6.7], "bonds_at_the_saddle": "C–H 1.44 Å", "log10_prefactor": 13.0}, {"step": "HCN* → HCN(g)", "times": "6", "rev-vdW-DF2": [2.44, 2.44, -8.7, -4.2, -1.1], "r²SCAN+rVV10": [2.66, 2.66, -11.1, -6.2, -2.8], "optB88-vdW": [2.3, 2.3, -7.2, -3.0, 0.0], "RPBE": [1.6, 1.6, 0.3, 3.2, 5.2], "log10_prefactor": 17.2}, {"step": "2 H* → H2*, with no saddle by assumption", "times": "4", "values": "as above"}, {"step": "H2* → H2(g)", "times": "4", "values": "as above"}]}]}, "competing_reactions": {"fastest_steps_of_each_reactant_and_ligand": {"Ru(acac)2(CO)2*": [{"step": "Ru(acac)2(CO)2* → Ru(CH3C(O)CHC(CH2)O)(acac)(CO)2* + H*", "values": "as above"}, {"step": "Ru(acac)2(CO)2* → Ru(acac)2(CO)* + CO*", "rev-vdW-DF2": [-0.97, 0.15, 11.3, 11.7, 12.0], "r²SCAN+rVV10": [-0.94, 0.17, 11.0, 11.5, 11.8], "optB88-vdW": [-0.93, 0.08, 12.1, 12.3, 12.5], "RPBE": [-1.01, 0.06, 12.2, 12.4, 12.6], "bonds_at_the_saddle": "Ru–C 2.79 Å", "log10_prefactor": 13.0}, {"step": "Ru(acac)2(CO)2* → Ru(acac)(CO)2* + acac*", "rev-vdW-DF2": [-1.28, 0.17, 10.9, 11.3, 11.5], "r²SCAN+rVV10": [-1.23, 0.25, 10.1, 10.6, 10.9], "optB88-vdW": [-1.22, 0.15, 11.2, 11.5, 11.7], "RPBE": [-1.61, 0.06, 12.1, 12.2, 12.3], "bonds_at_the_saddle": "Ru–O 2.54 Å", "log10_prefactor": 12.8}, {"step": "Ru(acac)2(CO)2* → Ru(acac)2(CO)2(g)", "rev-vdW-DF2": [4.57, 4.57, -27.9, -19.1, -13.0], "r²SCAN+rVV10": [5.49, 5.49, -37.8, -27.3, -19.9], "optB88-vdW": [4.29, 4.29, -25.0, -16.7, -11.0], "RPBE": [0.22, 0.22, 13.0, 13.1, 13.1], "log10_prefactor": 21.0}], "N2H4*": [{"step": "N2H4* → 2 NH2*", "values": "as above"}, {"step": "N2H4* → NH2NH* + H*", "rev-vdW-DF2": [-0.89, 0.73, 7.2, 8.2, 8.9], "r²SCAN+rVV10": [-1.0, 0.77, 6.7, 7.8, 8.6], "optB88-vdW": [-0.81, 0.78, 6.6, 7.8, 8.5], "RPBE": [-0.71, 0.85, 5.9, 7.2, 8.1], "bonds_at_the_saddle": "N–H 1.46 Å", "log10_prefactor": 14.6}, {"step": "acac* + N2H4* → Hacac* + NH2NH*", "rev-vdW-DF2": [-0.02, 0.84, 4.2, 5.7, 6.8], "r²SCAN+rVV10": [0.02, 0.92, 3.4, 5.1, 6.2], "optB88-vdW": [-0.03, 0.75, 5.2, 6.6, 7.5], "RPBE": [0.01, 0.88, 3.8, 5.4, 6.5], "bonds_at_the_saddle": "N–H 1.77 Å, O–H 1.02 Å", "log10_prefactor": 13.1}, {"step": "N2H4* → N2H4(g)", "rev-vdW-DF2": [1.83, 1.83, -1.5, 1.7, 3.9], "r²SCAN+rVV10": [2.01, 2.01, -3.4, 0.1, 2.6], "optB88-vdW": [1.8, 1.8, -1.2, 2.0, 4.2], "RPBE": [0.96, 0.96, 7.7, 9.3, 10.4], "log10_prefactor": 17.8}], "acac*": [{"step": "acac* → CH3C(O)CHC(CH2)O* + H*", "rev-vdW-DF2": [-0.56, 0.14, 12.3, 12.4, 12.5], "r²SCAN+rVV10": [-0.64, 0.14, 12.3, 12.4, 12.5], "optB88-vdW": [-0.55, 0.17, 11.9, 12.1, 12.3], "RPBE": [-0.52, 0.17, 12.0, 12.2, 12.3], "bonds_at_the_saddle": "C–H 1.50 Å", "log10_prefactor": 13.7}, {"step": "acac* + N2H4* → Hacac* + NH2NH*", "values": "as above"}], "CO*": [{"step": "CO* → C* + O*", "rev-vdW-DF2": [-0.78, 1.51, -3.3, -0.5, 1.4], "r²SCAN+rVV10": [-0.95, 1.5, -3.2, -0.5, 1.4], "optB88-vdW": [-0.69, 1.59, -4.1, -1.3, 0.8], "RPBE": [-0.52, 1.73, -5.6, -2.5, -0.3], "bonds_at_the_saddle": "C–O 1.76 Å", "log10_prefactor": 12.7}, {"step": "CO* → CO(g)", "values": "as above"}]}, "the_precursor_alone": {"about": "One dose and purge of the precursor on the clean face at 400 °C, in rev-vdW-DF2's simulation.", "gases_given_off_less_taken_up_per_nm2": {"H2(g)": 16, "CO(g)": 15, "Ru(acac)2(CO)2(g)": -2.6, "CO2(g)": 0.17}, "left_on_each_nm2": {"CHCC*": 4.9, "C2*": 0.35, "C*": 0.14}, "one_of_its_routes": "Ru(acac)2(CO)2(g) → Ru(s) + 2 CHCC* + 6 CO(g) + 6 H2(g)", "steps": [{"step": "Ru(acac)2(CO)2(g) → Ru(acac)2(CO)2*", "values": "as above"}, {"step": "Ru(acac)2(CO)2* → Ru(CH3C(O)CHC(CH2)O)(acac)(CO)2* + H*", "values": "as above"}, {"step": "Ru(CH3C(O)CHC(CH2)O)(acac)(CO)2* → Ru(acac)(CO)2* + CH3C(O)CHC(CH2)O*", "values": "as above"}, {"step": "Ru(acac)(CO)2* → Ru(acac)(CO)* + CO*", "values": "as above"}, {"step": "Ru(acac)(CO)* → Ru(acac)* + CO*", "values": "as above"}, {"step": "Ru(acac)* → Ru(CH3C(O)CHC(CH2)O)* + H*", "values": "as above"}, {"step": "Ru(CH3C(O)CHC(CH2)O)* → Ru* + CH3C(O)CHC(CH2)O*", "values": "as above"}, {"step": "CH3C(O)CHC(CH2)O* → CH2C(O)CHC(CH2)O* + H*", "times": "2", "values": "as above"}, {"step": "CH2C(O)CHC(CH2)O* → CH2C(O)CHC(CH)O* + H*", "times": "2", "values": "as above"}, {"step": "CH2C(O)CHC(CH)O* → CH2C(O)CHC(C)O* + H*", "times": "2", "values": "as above"}, {"step": "CH2C(O)CHC(C)O* → CH2C(CH)O* + CCO*", "times": "2", "values": "as above"}, {"step": "CH2C(CH)O* → CH2C(C)O* + H*", "times": "2", "values": "as above"}, {"step": "CH2C(C)O* → CCO* + CH2*", "times": "2", "values": "as above"}, {"step": "CCO* → CO* + C*", "times": "4", "values": "as above"}, {"step": "CO* → CO(g)", "times": "6", "values": "as above"}, {"step": "CH2* → CH* + H*", "times": "2", "values": "as above"}, {"step": "CH* + C* → CHC*", "times": "2", "values": "as above"}, {"step": "CHC* + C* → CHCC*", "times": "2", "values": "as above"}, {"step": "2 H* → H2*, with no saddle by assumption", "times": "6", "values": "as above"}, {"step": "H2* → H2(g)", "times": "6", "values": "as above"}, {"step": "Ru* → Ru(s)", "values": "as above"}]}, "by_thermodynamics": {"about": "Each reactant's most favourable overall reaction by itself or with the film, whatever its rate, among the calculated solids and this network's gases, by rev-vdW-DF2's free energy at 300 °C.", "Ru(acac)2(CO)2": {"reaction": "Ru(acac)2(CO)2(g) → Ru(s) + 11/2 C(s) + 3 CO2(g) + 7/2 CH4(g)", "electronic energy, and free energy at 200, 300 and 400 °C with each gas at 1 bar, in eV": {"rev-vdW-DF2": [-3.04, -6.67, -7.35, -8.02], "r²SCAN+rVV10": [-2.85, -6.47, -7.16, -7.82], "optB88-vdW": [-2.87, -6.49, -7.18, -7.85], "RPBE": [-3.36, -6.99, -7.67, -8.34]}, "agreement": "The functionals agree on the sign at 300 °C, where they differ by up to 0.51 eV, or 7% of its mean size."}, "N2H4": {"reaction": "N2H4(g) → 2 H2(g) + N2(g)", "electronic energy, and free energy at 200, 300 and 400 °C with each gas at 1 bar, in eV": {"rev-vdW-DF2": [-0.21, -1.88, -2.13, -2.38], "r²SCAN+rVV10": [-0.06, -1.73, -1.98, -2.23], "optB88-vdW": [-0.34, -2.0, -2.25, -2.51], "RPBE": [-0.4, -2.07, -2.32, -2.57]}, "agreement": "The functionals agree on the sign at 300 °C, where they differ by up to 0.34 eV, or 16% of its mean size."}}, "decomposition_in_the_gas": {"method": "Single points in Gaussian bases in our DFT code, on PBE0-D3(BJ) structures, for the single steps that a search with the learned potential OrbMol-v2 found likeliest. Saddles have transition-state theory's rates, and bonds that break without one a ceiling, from rejoining at every collision. The rates are for 10 Pa of the vapour in 100 Pa of N2, and are forward ones alone, so less is lost where the products rejoin. Surfaces, chains and routes of several steps aren't counted, and can be far faster. Against 5 measured rates of silanes' and aluminium alkyls' eliminations at high pressure, the rates were off by a mean factor of 18.1 in ωB97M-V, 19.8 in PBE0-D3(BJ) and 86.0 in r²SCAN-D4. As free-energy barriers, in ωB97M-V, 8 differences between them of over 0.2 eV (0.68 on average) were 29% off, and 100% had the right sign. So ωB97M-V missed our pass mark (tenfold, with differences under 50% off and 85% right in sign). No transition metal's rate was checked, nor the slowing at low pressure. These rates aren't in the simulation.", "Ru(acac)2(CO)2": {"fastest_at_400_°C": "Ru(acac)2(CO)2 → Ru(acac)2(CO) + CO", "log10 of a ceiling on the calculated channels' forward rate per second at 200, 300 and 400 °C": {"ωB97M-V": [0.8, 3.8, 5.8], "PBE0-D3(BJ)": [-1.2, 2.2, 4.5], "r²SCAN-D4": [-3.8, 0.0, 2.6], "ωB97M(2)": [-1.1, 2.2, 4.6], "CCSD(T)": [-0.4, 2.8, 5.1]}}, "N2H4": {"fastest_at_400_°C": "N2H4 → 2 NH2", "doubts": ["The total lacks N2H4 → NHNH + H2, which has no rate but may be faster."], "log10 of a ceiling on the calculated channels' forward rate per second at 200, 300 and 400 °C": {"ωB97M-V": [-16.7, -11.6, -8.0], "PBE0-D3(BJ)": [-16.1, -11.1, -7.6], "r²SCAN-D4": [-13.5, -9.0, -5.9], "ωB97M(2)": [-16.8, -11.7, -8.1], "CCSD(T)": [-15.6, -10.7, -7.3]}}}}, "simulated_growth": {"about": "Simulated every 25 °C. Growth is the metal's atoms a nm² in the last cycle, and counts from 0.15. It's unlimited, as in chemical vapour deposition, if it's over 30 or if a dose of the precursor by itself still deposits over a quarter as much after 200 to 1,900 s of it, on the shared steps, which lack any traps or routes that this cycle's add. That deposit may then still be changing, by tenfold or more. What one reactant deposits otherwise is named at about that share, and etching is a net loss of the metal. Such rates assume an endless supply of gas. Self-limited growth needn't be saturated, since the cycle may clear the residues that stop a reactant by itself. A window is where growth is self-limited, the metal's share of the deposit is within 9 at.% of the film's, the precursor doesn't go on depositing with its residues, and no foreign solid is named. One is named only if it's favoured at the end of every dose (in unlimited growth, of the precursor's), among the elements and the incomplete set of compounds, nearly all binary, that were calculated. The face also has to hold over one atom a nm² of each of its foreign elements, even if only in whole ligands, so a solid may be favoured within a window too. Of several, the one that gains most for each of its atoms is named, though another may be more stable. All four functionals put every checked deposition from a halide, a carbonyl or RuO4 too far uphill, by about half of its enthalpy's mean size, so a lack of growth, or etching, may be false even where they agree.", "doubt": "As the precursor lands, a ligand already lets go of much of its hold on the metal, so its binding includes that, and its first barriers aren't those of the whole molecule. Whether a search finds such a form is partly chance, and can make similar precursors' binding differ by over 2 eV. The precursor's carbon has no sink in the model's main runs, so any that stays shuts the face, and limits the growth by assumption. A lack of deposition by the precursor alone, or a window's upper end, is therefore no sign that it's stable. In the other limit, if its carbon can also become graphite with no barrier, which may be too easy, the precursor alone first goes on depositing at 150 °C in rev-vdW-DF2. Only bare C atoms and chains become graphite, so any other fragments can jam the face, and delay that by over 100 K. Whether rev-vdW-DF2 has a window rests on which adsorbates are assumed to crowd each other.", "rev-vdW-DF2": {"outcomes": {"50 to 275 °C": "no growth of Ru, with solid C favoured", "300 °C": "self-limited growth, with solid C favoured", "325 to 650 °C": "self-limited growth"}, "°C": [100, 150, 200, 250, 300, 350, 400], "Ru in a cycle": [0, 0, 0, 0, 0.81, 2.0, 2.0], "Ru from the precursor alone, with no sink for its carbon": [0, 0, 0.011, 0, 0, 0, 0], "Ru from the precursor alone, if its residues can form solids, and its carbon graphite, with no barrier": [0.0051, 1.1, 3.8, 66, 1000, 5700, 28000], "C left in broken ligands by its first dose": [14, 19, 19, 17, 16, 16, 16], "at_275_°C_where_the_cycles_give_no_growth": {"left_on_each_nm2": {"N*": 8.4, "CHCC*": 5.2}, "most_limiting_step": "C* + N* → CN*, in the dose and purge of N2H4. Its barrier on the bare face is 2.12 eV. Made ten times faster both ways, it raises the growth a few cycles later from 0.0034 to 1.7, the most of 30 tried that pile up no residue. Over the last 20 of 200 more cycles the mean growth is 1.7 with that haste, and 0.0034 without."}}, "r²SCAN+rVV10": {"outcomes": {"50 to 300 °C": "no growth of Ru, with solid C favoured", "325 °C": "self-limited growth, with solid C favoured", "350 to 650 °C": "self-limited growth"}, "°C": [100, 150, 200, 250, 300, 350, 400], "Ru in a cycle": [0, 0, 0, 0, 0, 2.4, 1.9], "Ru from the precursor alone, with no sink for its carbon": [0, 0, 0, 0, 0, 0, 0], "Ru from the precursor alone, if its residues can form solids, and its carbon graphite, with no barrier": [0, 0.086, 2.6, 11, 190, 2000, 11000], "C left in broken ligands by its first dose": [13, 19, 19, 18, 15, 16, 16], "at_300_°C_where_the_cycles_give_no_growth": {"left_on_each_nm2": {"N*": 8.6, "CHCC*": 5.2, "H*": 0.11}, "most_limiting_step": "C* + N* → CN*, in the dose and purge of N2H4. Its barrier on the bare face is 2.25 eV. Made ten times faster both ways, it raises the growth a few cycles later from 0.0031 to 1.6, the most of 34 tried that pile up no residue. Over the last 20 of 200 more cycles the mean growth is 1.6 with that haste, and 0.0031 without."}}, "optB88-vdW": {"outcomes": {"50 to 300 °C": "no growth of Ru, with solid C favoured", "325 to 650 °C": "self-limited growth"}, "°C": [100, 150, 200, 250, 300, 350, 400], "Ru in a cycle": [0, 0, 0, 0, 0.0057, 2.1, 2.0], "Ru from the precursor alone, with no sink for its carbon": [0, 0, 0.011, 0, 0, 0, 0], "Ru from the precursor alone, if its residues can form solids, and its carbon graphite, with no barrier": [0.0068, 1.5, 2.7, 20, 570, 2400, 12000], "C left in broken ligands by its first dose": [13, 18, 19, 16, 16, 16, 16], "at_300_°C_where_the_cycles_give_no_growth": {"left_on_each_nm2": {"N*": 7.1, "CHCC*": 5.2}, "most_limiting_step": "C* + N* → CN*, in the dose and purge of N2H4. Its barrier on the bare face is 2.11 eV. Made ten times faster both ways, it raises the growth a few cycles later from 0.0057 to 2.3, the most of 37 tried that pile up no residue. Over the last 20 of 200 more cycles the mean growth is 2.3 with that haste, and 0.0057 without."}}, "RPBE": {"outcomes": {"50 °C": "no growth of Ru, with solid C favoured", "75 to 650 °C": "no growth of Ru"}, "°C": [100, 150, 200, 250, 300, 350, 400], "Ru in a cycle": [0, 0, 0, 0, 0, 0, 0], "Ru from the precursor alone, with no sink for its carbon": [0, 0, 0, 0, 0, 0, 0], "Ru from the precursor alone, if its residues can form solids, and its carbon graphite, with no barrier": [0, 0, 0, 0, 0, 0, 0], "C left in broken ligands by its first dose": [0.86, 0.71, 0.56, 0.35, 0.21, 0.14, 0.094], "at_400_°C_where_the_cycles_give_no_growth": {"left_on_each_nm2": {"N*": 4.1, "C*": 1.1}, "most_limiting_step": "HCN* → HCN(g), in the dose and purge of N2H4. Its barrier on the bare face is 1.60 eV. Made ten times faster both ways, it raises the growth a few cycles later from 0.00058 to 0.0032, the most of 37 tried that pile up no residue. Over the last 20 of 200 more cycles the mean growth is 0.0033 with that haste, and 0.00058 without."}}, "rev-vdW-DF2, if every adsorbate crowds every other": {"50 to 375 °C": "no growth of Ru, with solid C favoured", "400 °C": "self-limited growth, with solid C favoured", "425 to 650 °C": "self-limited growth"}}, "one_simulated_cycle": {"about": "Cycle 3 of rev-vdW-DF2's simulation at 375 °C, on each nm². Only the largest amounts are given.", "doses": [{"dose": "Ru(acac)2(CO)2", "gases_given_off_less_taken_up": {"CO(g)": 12, "H2(g)": 11, "Ru(acac)2(CO)2(g)": -2.0, "N2(g)": 0.36, "HCN(g)": 0.098, "CO2(g)": 0.0052}, "left_after_its_purge": {"CHCC*": 5.0, "N*": 4.8, "C2*": 0.23, "C*": 0.12}}, {"dose": "N2H4", "gases_given_off_less_taken_up": {"H2(g)": 39000, "N2H4(g)": -20000, "N2(g)": 20000, "HCN(g)": 12}, "left_after_its_purge": {"N*": 5.6, "C*": 3.9}}]}, "simulated_window_up_to_400_°C": {"rev-vdW-DF2": "325 to 400 °C", "r²SCAN+rVV10": "350 to 400 °C", "optB88-vdW": "325 to 400 °C", "RPBE": "none", "agreement": "The functionals disagree on whether there is one.", "rev-vdW-DF2, if every adsorbate crowds every other": "none", "what the precursor's own deposition leaves of each window if its carbon can also become graphite with no barrier": {"rev-vdW-DF2": "none", "r²SCAN+rVV10": "none", "optB88-vdW": "none"}, "caveat": "Within rev-vdW-DF2's window, a long dose of the precursor by itself favours solid C. It might go on decomposing on that solid, which the model can't show, so a real window may end far lower.", "solids_within_a_cycle": "At 375 °C rev-vdW-DF2 favours solid C after Ru(acac)2(CO)2, by 0.71 eV an atom. The model keeps such atoms on top, for another dose to remove, so a real film may be less pure, or that solid.", "self-limited growth, without the window's other conditions": {"rev-vdW-DF2": "300 to 400 °C", "r²SCAN+rVV10": "325 to 400 °C", "optB88-vdW": "325 to 400 °C", "RPBE": "none"}}}